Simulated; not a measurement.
{"series": "A molecule parts over two of the surface's atoms (the proton's relay: H₂O; the surface: hydroxylated bixbyite Y₂O₃(111), with 3.1 bridging OH per nm²; the atoms to which its halves are drawn: Y and OH)", "what_changes": "the etchant", "about": "These values are gathered from the members' own records, and the series may have further members that aren't given here. A pair of members is compared in the methods that have both. The methods disagree on it if two put it in opposite orders, each by more than any stated margin, and it's otherwise too close to tell if one is within that margin. Signs are counted likewise. A percentage is null where the mean size is within the margin. Agreement between methods doesn't show that they're right.", "quantities": [{"quantity": "the barrier from the lowest earlier minimum on the surface to the saddle, in eV", "methods_and_checks": ["Plane-wave PAW DFT on slabs in the DFT code, with no zero-point terms. A learned potential proposed the structures, r²SCAN+rVV10 converged them, and any other method is a single point on those. This sort of step hasn't been checked against measurements. Where 17 saddles from the same search were set against experiments, mostly for small molecules on silicon and metals, r²SCAN+rVV10's energy from the gas was off by 0.38 eV on average (70% of their mean size), and too low in 16. RPBE has no dispersion term, so can put a state that dispersion binds, as it does a large adsorbed molecule, far too high. The methods' agreement is therefore also counted without it."], "members": [{"member": "HCl", "note": "Its own record lists a doubt. It counts from the gas bound at another site. It counts from an adsorbed form off the path, and 0.12 eV of it in r²SCAN+rVV10 is only the rise from there to the path's start.", "r²SCAN+rVV10": 0.19, "HSE06-D3(BJ)": 0.23, "rev-vdW-DF2": 0.2, "RPBE": 0.26, "ωB97M-V": 0.36}, {"member": "HF", "note": "Its own record lists a doubt.", "r²SCAN+rVV10": 0.36, "HSE06-D3(BJ)": 0.51, "rev-vdW-DF2": 0.44, "RPBE": 0.58, "ωB97M-V": 0.39}], "agreement": {"margin": 0.03, "all methods but RPBE": {"on_each_member's_sign": {"agree": 2, "disagree": 0}, "on_each_pair's_order": {"agree": 0, "disagree": 0, "too_close_to_tell": 1}}, "all methods": {"on_each_member's_sign": {"agree": 2, "disagree": 0}, "on_each_pair's_order": {"agree": 0, "disagree": 0, "too_close_to_tell": 1}}, "HSE06-D3(BJ) against r²SCAN+rVV10": {"on_each_member's_sign": {"agree": 2, "disagree": 0}, "on_each_pair's_order": {"agree": 1, "disagree": 0}, "mean_difference": 0.095, "mean_absolute_difference_as_percent_of_the_mean_size": 34.5, "mean_absolute_difference_in_changes_between_members_as_percent_of_their_mean_size": 64.7}, "rev-vdW-DF2 against r²SCAN+rVV10": {"on_each_member's_sign": {"agree": 2, "disagree": 0}, "on_each_pair's_order": {"agree": 1, "disagree": 0}, "mean_difference": 0.045, "mean_absolute_difference_as_percent_of_the_mean_size": 16.4, "mean_absolute_difference_in_changes_between_members_as_percent_of_their_mean_size": 41.2}, "ωB97M-V against r²SCAN+rVV10": {"on_each_member's_sign": {"agree": 2, "disagree": 0}, "on_each_pair's_order": {"agree": 0, "disagree": 0, "too_close_to_tell": 1}, "mean_difference": 0.1, "mean_absolute_difference_as_percent_of_the_mean_size": 36.4, "mean_absolute_difference_in_changes_between_members_as_percent_of_their_mean_size": 82.4}, "RPBE against r²SCAN+rVV10": {"on_each_member's_sign": {"agree": 2, "disagree": 0}, "on_each_pair's_order": {"agree": 1, "disagree": 0}, "mean_difference": 0.145, "mean_absolute_difference_as_percent_of_the_mean_size": 52.7, "mean_absolute_difference_in_changes_between_members_as_percent_of_their_mean_size": 88.2}}}, {"quantity": "the largest rise on the whole way from the reactants to the products, any desorption included, in eV", "methods_and_checks": ["Plane-wave PAW DFT on slabs in the DFT code, with no zero-point terms. A learned potential proposed the structures, r²SCAN+rVV10 converged them, and any other method is a single point on those. This sort of step hasn't been checked against measurements. Where 17 saddles from the same search were set against experiments, mostly for small molecules on silicon and metals, r²SCAN+rVV10's energy from the gas was off by 0.38 eV on average (70% of their mean size), and too low in 16. RPBE has no dispersion term, so can put a state that dispersion binds, as it does a large adsorbed molecule, far too high. The methods' agreement is therefore also counted without it."], "members": [{"member": "HCl", "note": "Its own record lists a doubt. It includes the relay's own desorption.", "r²SCAN+rVV10": 1.72, "HSE06-D3(BJ)": 1.62, "rev-vdW-DF2": 1.5, "RPBE": 0.7, "ωB97M-V": 1.6}, {"member": "HF", "note": "Its own record lists a doubt. It includes the relay's own desorption. Once what leaves is taken away, F139 moves by 1.6 Å and bonds to Y110 and Y103. No path with both motions was calculated, and one may rise higher.", "r²SCAN+rVV10": 1.86, "HSE06-D3(BJ)": 1.86, "rev-vdW-DF2": 1.67, "RPBE": 0.93, "ωB97M-V": 1.75}], "agreement": {"margin": 0.03, "all methods but RPBE": {"on_each_member's_sign": {"agree": 2, "disagree": 0}, "on_each_pair's_order": {"agree": 1, "disagree": 0}}, "all methods": {"on_each_member's_sign": {"agree": 2, "disagree": 0}, "on_each_pair's_order": {"agree": 1, "disagree": 0}}, "HSE06-D3(BJ) against r²SCAN+rVV10": {"on_each_member's_sign": {"agree": 2, "disagree": 0}, "on_each_pair's_order": {"agree": 1, "disagree": 0}, "mean_difference": -0.05, "mean_absolute_difference_as_percent_of_the_mean_size": 2.8, "mean_absolute_difference_in_changes_between_members_as_percent_of_their_mean_size": 71.4}, "rev-vdW-DF2 against r²SCAN+rVV10": {"on_each_member's_sign": {"agree": 2, "disagree": 0}, "on_each_pair's_order": {"agree": 1, "disagree": 0}, "mean_difference": -0.205, "mean_absolute_difference_as_percent_of_the_mean_size": 11.5, "mean_absolute_difference_in_changes_between_members_as_percent_of_their_mean_size": 21.4}, "ωB97M-V against r²SCAN+rVV10": {"on_each_member's_sign": {"agree": 2, "disagree": 0}, "on_each_pair's_order": {"agree": 1, "disagree": 0}, "mean_difference": -0.115, "mean_absolute_difference_as_percent_of_the_mean_size": 6.4, "mean_absolute_difference_in_changes_between_members_as_percent_of_their_mean_size": 7.1}, "RPBE against r²SCAN+rVV10": {"on_each_member's_sign": {"agree": 2, "disagree": 0}, "on_each_pair's_order": {"agree": 1, "disagree": 0}, "mean_difference": -0.975, "mean_absolute_difference_as_percent_of_the_mean_size": 54.5, "mean_absolute_difference_in_changes_between_members_as_percent_of_their_mean_size": 64.3}}}, {"quantity": "the saddle's energy from the gas, in eV", "methods_and_checks": ["Plane-wave PAW DFT on slabs in the DFT code, with no zero-point terms. A learned potential proposed the structures, r²SCAN+rVV10 converged them, and any other method is a single point on those. This sort of step hasn't been checked against measurements. Where 17 saddles from the same search were set against experiments, mostly for small molecules on silicon and metals, r²SCAN+rVV10's energy from the gas was off by 0.38 eV on average (70% of their mean size), and too low in 16. RPBE has no dispersion term, so can put a state that dispersion binds, as it does a large adsorbed molecule, far too high. The methods' agreement is therefore also counted without it."], "members": [{"member": "HCl", "note": "Its own record lists a doubt.", "r²SCAN+rVV10": -1.02, "HSE06-D3(BJ)": -0.97, "rev-vdW-DF2": -0.84, "RPBE": -0.06, "ωB97M-V": -0.72}, {"member": "HF", "note": "Its own record lists a doubt.", "r²SCAN+rVV10": -1.2, "HSE06-D3(BJ)": -1.02, "rev-vdW-DF2": -0.97, "RPBE": -0.22, "ωB97M-V": -0.95}], "agreement": {"margin": 0.03, "all methods but RPBE": {"on_each_member's_sign": {"agree": 2, "disagree": 0}, "on_each_pair's_order": {"agree": 1, "disagree": 0}}, "all methods": {"on_each_member's_sign": {"agree": 2, "disagree": 0}, "on_each_pair's_order": {"agree": 1, "disagree": 0}}, "HSE06-D3(BJ) against r²SCAN+rVV10": {"on_each_member's_sign": {"agree": 2, "disagree": 0}, "on_each_pair's_order": {"agree": 1, "disagree": 0}, "mean_difference": 0.115, "mean_absolute_difference_as_percent_of_the_mean_size": 10.4, "mean_absolute_difference_in_changes_between_members_as_percent_of_their_mean_size": 72.2}, "rev-vdW-DF2 against r²SCAN+rVV10": {"on_each_member's_sign": {"agree": 2, "disagree": 0}, "on_each_pair's_order": {"agree": 1, "disagree": 0}, "mean_difference": 0.205, "mean_absolute_difference_as_percent_of_the_mean_size": 18.5, "mean_absolute_difference_in_changes_between_members_as_percent_of_their_mean_size": 27.8}, "ωB97M-V against r²SCAN+rVV10": {"on_each_member's_sign": {"agree": 2, "disagree": 0}, "on_each_pair's_order": {"agree": 1, "disagree": 0}, "mean_difference": 0.275, "mean_absolute_difference_as_percent_of_the_mean_size": 24.8, "mean_absolute_difference_in_changes_between_members_as_percent_of_their_mean_size": 27.8}, "RPBE against r²SCAN+rVV10": {"on_each_member's_sign": {"agree": 2, "disagree": 0}, "on_each_pair's_order": {"agree": 1, "disagree": 0}, "mean_difference": 0.97, "mean_absolute_difference_as_percent_of_the_mean_size": 87.4, "mean_absolute_difference_in_changes_between_members_as_percent_of_their_mean_size": 11.1}}}, {"quantity": "the adsorption energy, in eV", "methods_and_checks": ["Plane-wave PAW DFT on slabs in the DFT code, with no zero-point terms. A learned potential proposed the structures, r²SCAN+rVV10 converged them, and any other method is a single point on those. This sort of step hasn't been checked against measurements. Where 17 saddles from the same search were set against experiments, mostly for small molecules on silicon and metals, r²SCAN+rVV10's energy from the gas was off by 0.38 eV on average (70% of their mean size), and too low in 16. RPBE has no dispersion term, so can put a state that dispersion binds, as it does a large adsorbed molecule, far too high. The methods' agreement is therefore also counted without it."], "members": [{"member": "HCl", "note": "Its own record lists a doubt.", "rev-vdW-DF2": -1.05, "RPBE": -0.32, "ωB97M-V": -1.09}, {"member": "HF", "note": "Its own record lists a doubt.", "HSE06-D3(BJ)": -1.53, "rev-vdW-DF2": -1.42, "RPBE": -0.8, "ωB97M-V": -1.34}]}, {"quantity": "the reaction energy, in eV", "methods_and_checks": ["Plane-wave PAW DFT on slabs in the DFT code, with no zero-point terms. A learned potential proposed the structures, r²SCAN+rVV10 converged them, and any other method is a single point on those. This sort of step hasn't been checked against measurements. Where 17 saddles from the same search were set against experiments, mostly for small molecules on silicon and metals, r²SCAN+rVV10's energy from the gas was off by 0.38 eV on average (70% of their mean size), and too low in 16. RPBE has no dispersion term, so can put a state that dispersion binds, as it does a large adsorbed molecule, far too high. The methods' agreement is therefore also counted without it."], "members": [{"member": "HCl", "note": "Its own record lists a doubt.", "r²SCAN+rVV10": -1.1, "HSE06-D3(BJ)": -1.24, "rev-vdW-DF2": -0.99, "RPBE": -0.94, "ωB97M-V": -1.11}, {"member": "HF", "note": "Its own record lists a doubt.", "r²SCAN+rVV10": -0.64, "HSE06-D3(BJ)": -0.6, "rev-vdW-DF2": -0.61, "RPBE": -0.69, "ωB97M-V": -0.6}], "agreement": {"margin": 0.03, "all methods but RPBE": {"on_each_member's_sign": {"agree": 2, "disagree": 0}, "on_each_pair's_order": {"agree": 1, "disagree": 0}}, "all methods": {"on_each_member's_sign": {"agree": 2, "disagree": 0}, "on_each_pair's_order": {"agree": 1, "disagree": 0}}, "HSE06-D3(BJ) against r²SCAN+rVV10": {"on_each_member's_sign": {"agree": 2, "disagree": 0}, "on_each_pair's_order": {"agree": 1, "disagree": 0}, "mean_difference": -0.05, "mean_absolute_difference_as_percent_of_the_mean_size": 10.3, "mean_absolute_difference_in_changes_between_members_as_percent_of_their_mean_size": 39.1}, "rev-vdW-DF2 against r²SCAN+rVV10": {"on_each_member's_sign": {"agree": 2, "disagree": 0}, "on_each_pair's_order": {"agree": 1, "disagree": 0}, "mean_difference": 0.07, "mean_absolute_difference_as_percent_of_the_mean_size": 8.0, "mean_absolute_difference_in_changes_between_members_as_percent_of_their_mean_size": 17.4}, "ωB97M-V against r²SCAN+rVV10": {"on_each_member's_sign": {"agree": 2, "disagree": 0}, "on_each_pair's_order": {"agree": 1, "disagree": 0}, "mean_difference": 0.015, "mean_absolute_difference_as_percent_of_the_mean_size": 2.9, "mean_absolute_difference_in_changes_between_members_as_percent_of_their_mean_size": 10.9}, "RPBE against r²SCAN+rVV10": {"on_each_member's_sign": {"agree": 2, "disagree": 0}, "on_each_pair's_order": {"agree": 1, "disagree": 0}, "mean_difference": 0.055, "mean_absolute_difference_as_percent_of_the_mean_size": 12.1, "mean_absolute_difference_in_changes_between_members_as_percent_of_their_mean_size": 45.7}}}]}